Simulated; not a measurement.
{"formula": "Mg2Pt5ZnSi2", "space_group": "P4/mbm", "property": "optical response and colour of a metal", "method": {"name": "r²SCAN", "program": "dft", "known_error": "In our tests on 21 metals, its reflectance near 633 nm missed the measured one by 4 percentage points in the median, but by 19 to 28 in copper, TiN and AuAl₂, and in an earlier test by 38 in VN."}, "notes": ["The spectrum is that of independent particles, without local fields or spin–orbit coupling. The free electrons' damping isn't calculated, but taken as 0.1 eV. The transitions between bands are smeared by 0.1 eV, and their lifetimes, which would smooth peaks and dips, are left out.", "A reflectance is a flat surface's at normal incidence, and the colour is that of its mirror reflection in daylight. They and ε are means over polarisations. The film is free-standing and has that mean ε, and the sunlight is AM1.5G. The sphere is far smaller than the wavelength, and a value for a range is a mean over photon energy.", "The lowest plasmon is taken as the first energy at which ε₁ rises through zero with an ε₂ under 2, or under 5 if that zero is sharp. The strongest peak of energy loss can lie far higher. Over 8 eV ε₁ often grazes zero, so the plasmon can be many eV wide, and another zero could have counted. Its energy hasn't been tested against measurement."], "structure": {"cell": {"a": 9.295, "c": 3.562}, "sites": [["Mg", "4g", 0.1705, 0.6705, 0], ["Pt", "2c", 0, 0.5, 0.5], ["Pt", "8j", 0.0744, 0.2028, 0.5], ["Zn", "2a", 0, 0, 0], ["Si", "4g", 0.3697, 0.8697, 0]], "relaxed_in": "r²SCAN", "starting_structure": "a calculated one from the Alexandria database"}, "values": {"unscreened_plasma_energy_of_free_electrons_eV": 4.97, "least_unscreened_plasma_energy_over_polarisations_eV": 3.54, "polarisation_of_plasmon_and_onset": "along c", "lowest_plasmon_eV": 18.61, "interband_onset_eV": null, "reflectance_percent": {"450 nm": 52, "550 nm": 57, "633 nm": 55, "650 nm": 55}, "permittivity_at_633_nm": {"ε1": -1.2, "ε2": 16}, "interband_ε2": {"0.5 eV": 67, "0.75 eV": 39, "1 eV": 36, "1.25 eV": 25, "1.5 eV": 18, "2 eV": 16, "3 eV": 12, "5 eV": 6.3}, "plasmonic_quality_−ε1/ε2_at_633_nm": 0.08, "colour_CIELAB": {"L*": 80, "a*": -2, "b*": 3, "C*": 4}, "sunlight_absorbed_by_an_opaque_piece_percent": 38, "daylight_through_a_10_nm_film_percent": 26, "width_of_hyperbolic_range_eV": 0.0, "absorption_of_a_small_sphere_in_water_um2_per_um3": {"400 to 700 nm": 16, "700 to 1350 nm": 5.1}, "mean_interband_ε2_from_800_to_2500_nm": 34}, "ground_state": {"method": "r²SCAN", "program": "dft", "energy_above_hull_meV_per_atom": 99, "magnetic_order": "none"}, "notes_on_the_results": {"notes": ["The free electrons' plasma energy is 4.97 eV (3.5 across c and 7.0 along c). The plasmon is given for light polarised along c, where the crystal conducts best. That polarisation's ε₁ first rises through zero at 5.18 eV, but with an ε₂ of 4.2 that is too damped to count as a plasmon. With such a loss a zero counts only if its width is under a fifth of its energy, and this one's width is 2.05 eV. The lowest zero that is sharp, or has little loss, is the plasmon at 18.61 eV.", "For light polarised along c, the ε₂ of the transitions between bands is already over 1 at 0.3 eV, the lowest energy that is looked at, so no onset is given. A clear window, in which it stays under 1 just above the plasmon, is looked for only where the plasmon lies under 5 eV.", "At 633 nm, by axis, ε is 4.6 + 17i across c and −13 + 14i along c. Depending on the polarisation, it reflects 47% across c and 70% along c, a contrast of 23 points.", "The absorption of a small sphere of it in water has no strong, clear peak between 0.5 and 5 eV, but rises to 62 μm² per μm³ by 5 eV. The sphere's plasmon needs ε₁ near −3.5 and a small ε₂.", "From 4.11 eV to 5.17 eV, ε₁ is negative for one polarisation and positive for another, and that is the widest of several such stretches. But to count as hyperbolic it has to be larger in size than ε₂ in both, and no such range is 0.05 eV wide. Within that stretch it comes nearest at 4.72 eV, where ε is 1.8 + 7.0i across c and −1.4 + 4.8i along c."]}, "run_times": {"this_property": ["r²SCAN single point with independent-particle optics (20 atoms, 192 k-points, 96-point k-mesh for the optics, 279 bands, k·p interpolation between the k-points): 6.9 min on 4 vCPUs (Intel Xeon)."]}}